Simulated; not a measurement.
{"property": "binding of a point defect to a dislocation", "host": "Si", "host_structure": "diamond-cubic", "dislocation": "Frank partial of interstitial type", "burgers_vector": "1/3⟨111⟩, 3.14 Å long", "line": "⟨110⟩", "fault_plane": "{111}", "form": "5/7 ring, with every atom fourfold (rings as seen along the line)", "defect": "Ag in place of Si", "series": ["Substitutes for Si, and its vacancy, at the Frank partial of interstitial type in Si, by defect", "Ag in place of Si at the dislocations of Si, by dislocation", "Substitutional Ag at the Frank partial of interstitial type in diamond-cubic elements, by host"], "definition": "The defect's energy in the perfect crystal less that at its best place found at the core, each over the same cell without it, so that a positive value means attraction. The defect is defined by the atoms added and removed, and may take any shape. The main value has the Fermi level at the middle of each method's own gap, and on each side the charge that HSE06 makes stable there, among those found. The cores' own bands keep their filling.", "cell": "A periodic cell of 624 atoms, 15.4 Å long along the line, has two straight dislocations of opposite sign, joined by a ribbon of extrinsic stacking fault. Each lies 19 Å from the nearest other, and the cell was strained to cancel its mean stress, except along the line. One dislocation takes the defect.", "method": "Plane-wave PAW DFT in our DFT code, at 0 K, with no vibrations or spin–orbit coupling. Every run has a cutoff of 330 eV (the middle of its fade, and below the program's default for many elements) and Gaussian smearing of 0.01 eV. r²SCAN relaxed the structures, at its own lattice. The values in HSE06 and a dielectric-dependent r²SCAN hybrid (8.5% exact exchange, which is 1/ε∞ in r²SCAN) are single points on those. Each supercell's energy follows our DFT code's search for lower electronic states, magnetic ones included. The reference is a perfect supercell of 576 atoms with the same length along the line. Forces are under 0.02 eV/Å, at the k-point (¼, ¼, ¼). Charged cells have Kumagai and Oba's correction, with r²SCAN's static permittivity (a mean of 11.7), and the two cells are aligned by the potential at the atoms farthest from the cores. A charge counts only where our own test finds its carriers bound to the defect, and not spread through the cell or along a core. A carrier that only a hybrid's own relaxation would trap is missed.", "search": "At the core the learned potential PET-MAD made 66 relaxations, from unlike sites and from random leaps. At each charge of the main search another learned potential relaxed 46 starts. DFT relaxed 16 structures: the lowest of those and some sites picked for their strain or bonding, and at other charges its own lowest and some with a bond opened. The perfect crystal was searched likewise, with 11 in DFT.", "known_errors": "This kind of calculation missed its small check against measurements. In Si, r²SCAN binds neutral O 44% and neutral B 90% more strongly than measured, and neutral Au 53% more weakly, though measurements average over sites. A weaker check of sites, mostly against images of nitride alloys, passed with 9 of 10: in eight cases in GaN, AlN and diamond (four from one experiment) r²SCAN puts the solute on the observed side of the core, as its size alone would, and in GaN it picks the dislocation that gathers more Al, but not the one that gathers more Mg. Binding energies in other hosts, and the charge levels, are unchecked. In 15 repeats, a cell with 1.8 times the atoms changed r²SCAN's binding by 0.025 eV (3%) on average, and by up to 0.08 eV (20%) for a charged dopant in GaAs. In 5, a longer line changed it by 0.016 eV (1%) on average. In 29 random cases, two searches from different seeds, one twice as wide and neither with exchanges of atoms, gave main values within 0.05 eV in 25. For a vacancy and an interstitial in SiC they differed by 0.6 and 0.7 eV (19 and 66%). In 6 cases the energy at some charge differed by over 0.1 eV, so the other charges and the levels are less sure. On 67 bindings in 14 semiconductors, r²SCAN in VASP differed by 0.024 eV (2%) on average, and at most by 0.18 eV (43%), for Cu in InP. That leaves out five in which VASP ended in another spin state, and those in which it gave no value. In 58 tests of r²SCAN, PBEsol and RPBE on small cells, these settings gave forces within 0.5% of those at 600 eV with the default cores.", "charge": {"at_the_core": -1, "in_the_perfect_crystal": 0}, "binding_energy_eV": {"r²SCAN": 2.25, "HSE06": 2.4, "dielectric-dependent r²SCAN hybrid": 2.31}, "agreement": "All find attraction. They span 0.15 eV, or 6% of their mean size.", "by_charge": {"+3": {"r²SCAN at the core": "leaves holes in a band", "r²SCAN in the perfect crystal": "4 Si at 2.48–2.49 Å, 0.0 μB, and metastable, as freeing carriers to a band gains 0.32 eV"}, "+2": {"r²SCAN at the core": "not calculated", "r²SCAN in the perfect crystal": "4 Si at 2.47–2.49 Å, 1.0 μB, and metastable, as freeing carriers to a band gains 0.10 eV"}, "+1": {"r²SCAN at the core": "5 Si at 2.43–2.76 Å, 0.0 μB, but not stable while the clean core is neutral, so the core itself may hold these carriers", "r²SCAN in the perfect crystal": "4 Si at 2.45–2.46 Å, 0.0 μB"}, "0": {"r²SCAN at the core": "5 Si at 2.43–2.78 Å, 1.0 μB, and metastable, as freeing carriers to a band gains 0.18 eV", "r²SCAN in the perfect crystal": "4 Si at 2.46 Å, 3.0 μB"}, "−1": {"r²SCAN at the core": "4 Si at 2.46–2.54 Å, 0.0 μB", "r²SCAN in the perfect crystal": "4 Si at 2.42 Å, 0.0 μB", "binding_eV": {"r²SCAN": 2.41, "HSE06": 2.61}}, "−2": {"r²SCAN at the core": "not calculated", "r²SCAN in the perfect crystal": "4 Si at 2.40–2.41 Å, 1.0 μB, and metastable, as freeing carriers to a band gains 0.13 eV"}}, "charge_levels": {"about": "Transitions between the charges that count, in eV above the perfect crystal's valence edge, so with no shallow, hydrogen-like ones. HSE06 has only the charges that r²SCAN makes stable in or near its gap, at the core or in the crystal. The core's are given only within the window in which the clean core stays neutral, as judged by the clean array's bands and by opening a bond to trap two carriers.", "r²SCAN": {"crystal's_gap": 0.77, "in_the_perfect_crystal": {"+1/0": 0.08, "0/−1": 0.55}, "window": [0.16, 0.42], "at_the_core": "none found", "binding_eV_with_the_Fermi_level_at_the_window's_ends": [2.02, 2.28]}, "HSE06": {"crystal's_gap": 1.15, "in_the_perfect_crystal": {"+1/0": 0.16, "0/−1": 0.78, "−1/−2": 1.13}, "window": [0.19, 0.8], "at_the_core": "none found", "binding_eV_with_the_Fermi_level_at_the_window's_ends": [2.02, 2.61]}}, "by_place": {"about": "r²SCAN's binding at each unlike place that it relaxed, with the charge −1 there and in the perfect crystal.", "columns": ["x from the core's middle (Å)", "y", "the clean site's volume (% over the crystal's)", "nearest atoms", "binding (eV)"], "rows": [[-2.0, -1.2, 5.0, "4 Si at 2.46–2.54 Å", 2.41], [-0.1, -0.3, -2.9, "5 Si at 2.42–2.78 Å", 1.95], [0.1, 0.4, -3.9, "5 Si at 2.49–2.66 Å", 1.6], [-2.7, 2.2, 10.2, "4 Si at 2.49–2.56 Å", 1.16], [2.2, 1.0, -11.9, "6 Si at 2.46–2.64 Å", 0.87], [8.2, 10.2, 0.0, "4 Si at 2.42 Å", 0.18, "between the dislocations"]]}, "structures_in_r²SCAN": {"about": "Of the main states. Atoms are given in Å from the guest, with z along the line, and at the core y normal to {111}. The crystal's nearest neighbours are 2.36 Å apart. A Löwdin charge depends on its basis, and suits only a comparison of the two places.", "clean_core": {"period_ang": 3.85, "in_7.70_ang_of_line": {"rings_of_3_4_5_or_7_atoms": {"5": 4, "7": 6}, "atoms_without_their_four_usual_neighbours": {}}, "shortest_and_longest_bonds_ang": {"Si–Si": [2.26, 2.54]}, "least_and_greatest_bond_angle_deg": [86, 133]}, "at_the_core": {"ang_from_the_core's_middle": 2.3, "side": "away from the extra half-plane (stretched)", "clean_site's_Voronoi_volume_percent_over_the_crystal's": 5.0, "clean_site's_neighbours": {"Si": 4}, "electron's_potential_energy_at_the_clean_site_over_the_far_atoms'_eV": -0.25, "nearest_atoms": "4 Si at 2.46–2.54 Å", "ang_off_its_site": 0.28, "host_atoms_that_moved_over_0.3_bonds": 0, "Lowdin_charge_e": 0.66, "moment_added_to_the_cell_muB": 0.0, "charge_correction_eV": 0.06, "atoms": ["Ag 0.00 0.00 0.00", "Si 0.25 -2.45 -0.13", "Si -1.12 1.20 -1.84", "Si -0.59 1.25 2.10", "Si 1.90 0.93 1.41", "Si 2.44 2.09 -0.58", "Si 2.02 0.85 -2.63", "Si -2.97 0.34 1.84", "Si -0.01 0.10 -3.59", "Si -2.05 -3.02 -0.14", "Si -3.30 0.36 -2.01", "Si 3.62 -0.77 1.52", "Si 1.17 -3.43 1.81", "Si 0.10 0.12 4.15", "Si -3.14 -2.09 1.78", "Si 1.18 -3.47 -2.04", "Si -0.81 3.71 1.82"]}, "in_the_perfect_crystal": {"nearest_atoms": "4 Si at 2.46 Å", "ang_off_its_site": 0.0, "host_atoms_that_moved_over_0.3_bonds": 0, "Lowdin_charge_e": 0.69, "moment_added_to_the_cell_muB": 3.0, "guest's_Hirshfeld_moment_muB": 0.48, "relaxation_volume_from_the_cell's_pressure_ang3": 4.9, "atoms": ["Ag 0.00 0.00 0.00", "Si 1.16 -0.83 2.00", "Si 1.16 -0.83 -2.01", "Si 0.00 2.46 0.00", "Si -2.32 -0.82 0.00", "Si 0.00 0.00 3.86", "Si 0.00 0.00 -3.86", "Si -1.12 3.16 1.93", "Si -3.35 0.00 1.93", "Si 2.23 3.15 0.00", "Si -1.12 3.16 -1.94", "Si 3.35 0.00 1.93", "Si -3.35 0.00 -1.94", "Si 3.35 0.00 -1.93", "Si -2.23 -3.16 0.00", "Si 1.12 -3.16 1.93", "Si 1.12 -3.16 -1.93"]}}, "run_times": ["r²SCAN relaxation of the host alone in the dipole's cell, with a search for lower electronic states, in our DFT code (624 atoms): 403 s on 32 vCPUs (AMD EPYC).", "a search of a defect's sites and shapes, with the learned potential PET-MAD, 2 runs (576 to 624 atoms): 251 to 321 s each on 16 vCPUs (Intel Xeon).", "r²SCAN relaxation of the defect in the dipole's cell, with a search for lower electronic states, in our DFT code, 16 runs (624 atoms): 38 to 208 s each on one H100.", "relaxations with a learned potential, and not DFT, 10 runs (576 to 624 atoms): 3 to 14 s each on one shared H100.", "r²SCAN relaxation of the host after the guest has left, in the dipole's cell, with a search for lower electronic states, in our DFT code, 3 runs (624 atoms): 29 to 30 s each on one H100.", "HSE06 single point of the defect in the dipole's cell, with a search for lower electronic states, in our DFT code, 2 runs (624 atoms): 60 to 271 s each on one H100.", "HSE06 single point of the host alone in the dipole's cell, with a search for lower electronic states, in our DFT code (624 atoms): 51 s on one H200.", "r²SCAN relaxation of carriers that the clean core traps, in the dipole's cell, with a search for lower electronic states, in our DFT code, 2 runs (624 atoms): 420 to 443 s each on 32 vCPUs (AMD EPYC).", "dielectric-dependent r²SCAN hybrid single point of the defect in the dipole's cell, with a search for lower electronic states, in our DFT code (624 atoms): 73 s on one H100.", "dielectric-dependent r²SCAN hybrid single point of the host alone in the dipole's cell, with a search for lower electronic states, in our DFT code (624 atoms): 70 s on one H100.", "r²SCAN relaxation of the host alone in the perfect supercell, with a search for lower electronic states, in our DFT code (576 atoms): 321 s on 32 vCPUs (AMD EPYC).", "r²SCAN relaxation of the defect in the perfect supercell, with a search for lower electronic states, in our DFT code, 11 runs (576 atoms): 48 to 95 s each on one H100.", "HSE06 single point of the defect in the perfect supercell, with a search for lower electronic states, in our DFT code, 6 runs (576 atoms): 55 to 414 s each on one H100.", "HSE06 single point of the host alone in the perfect supercell, with a search for lower electronic states, in our DFT code (576 atoms): 47 s on one H100.", "dielectric-dependent r²SCAN hybrid single point of the defect in the perfect supercell, with a search for lower electronic states, in our DFT code (576 atoms): 101 s on one H100.", "dielectric-dependent r²SCAN hybrid single point of the host alone in the perfect supercell, with a search for lower electronic states, in our DFT code (576 atoms): 56 s on one H200."]}